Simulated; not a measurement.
{"formula": "Li2AgCrF8", "space_group": "Cmmm", "property": "effective masses", "method": {"name": "r²SCAN+U without spin–orbit coupling or phonons, as the bare bands' conductivity masses, averaged over each edge's carriers at 300 K", "program": "The DFT code and BoltzTraP2 26.3.1"}, "notes": ["A carrier's mass is the harmonic mean over directions.", "The distance to the next band is the least at one k-point, among the states within 0.1 eV of the edge.", "The masses are averaged over magnetic domains.", "The moments are held in their order, which a real crystal may have lost at 300 K. Another order, even of nearly the same energy, can halve or double a heavy mass.", "Values are capped at 50 mₑ. A heavier mass is only rough, and the interpolation's noise can make it far too light.", "These masses can depend strongly on the U, and with the same U two codes differed by a quarter in one of our tests. Real carriers in such a crystal may hop as small polarons, which are left out.", "The remaining notes are on the crystal's structure and ground state.", "r²SCAN+U can choose the wrong magnetic order, or give one to a crystal that really has none."], "caution": "Some of these results are doubtful; see the notes after them.", "structure": {"cell": {"a": 6.48, "b": 6.424, "c": 6.605}, "sites": [["Li", "4k", 0, 0, 0.2361], ["Ag", "2b", 0.5, 0, 0], ["Cr", "2c", 0.5, 0, 0.5], ["F", "4g", 0.1879, 0, 0], ["F", "4h", 0.2231, 0, 0.5], ["F", "8n", 0, 0.3022, 0.2977]], "relaxed_in": "r²SCAN+U (U = 1 eV on Cr)", "starting_structure": "a calculated one from the Alexandria database"}, "values": {"electron_mass_mₑ": 25, "electron_masses_by_direction_mₑ": {"along a": 16, "along b": 17, "along c": "over 50"}, "electron_density_of_states_mass_mₑ": 17, "effective_density_of_conduction_states_at_300_K_per_cm3": 1.8e+21, "distance_to_the_next_conduction_band_of_its_spin_eV": 0.6, "hole_mass_mₑ": 2.4, "hole_masses_by_direction_mₑ": {"along a": 1.4, "along c": 1.9, "along b": "over 50"}, "hole_density_of_states_mass_mₑ": 5.6, "effective_density_of_valence_states_at_300_K_per_cm3": 3.3e+20, "distance_to_the_next_valence_band_of_its_spin_eV": 0.42}, "ground_state": {"method": "r²SCAN+U", "program": "dft", "energy_above_hull_meV_per_atom": 33, "magnetic_order": "antiferromagnetic"}, "notes_on_the_results": {"notes": ["Electrons: 16.5 mₑ along a, 16.8 along b and 7600 along c, with a harmonic mean of 25.0. Their density-of-states mass, with all bands and valleys, is 17.2 mₑ. At the edge's own wavevector, the next band of its spin lies 0.76 eV higher. Among the states within 0.1 eV of the edge, that vertical distance falls to about 0.60 eV.", "Holes: 1.39 mₑ along a, 1.85 along c and 290 along b, with a harmonic mean of 2.38. Their density-of-states mass, with all bands and valleys, is 5.59 mₑ. At the edge's own wavevector, the next band of its spin lies 0.57 eV lower. Among the states within 0.1 eV of the edge, that vertical distance falls to about 0.42 eV.", "The gap of these bands, 0.58 eV, is well under HSE06's, 2.44, but HSE06 can overstate the gaps of such compounds, so either may be the nearer.", "The real crystal may be a metal, without these band edges.", "The magnetic cell is twice as large as the crystal's primitive cell. That folds the bands, so the next band can be the same one, brought from another wavevector.", "The remaining notes are on the crystal's structure and ground state.", "The crystal has moments on Ag, which has no U, and in our tests on such compounds the gap in r²SCAN+U was typically a third of HSE06's."], "on_the_method": {"known_error": "We have no test on magnets or on bands as narrow as its electrons', whose masses depend strongly on the functional and the U, and whose real carriers often hop as small polarons."}}, "run_times": {"this_property": ["r²SCAN+U single point with band energies, 5 runs (24 atoms, 140 k-points, spin-polarised): from 22 s (bands at 63 k-points) to 58 s (bands at 289 k-points) on 16 vCPUs, summing to 3.8 min.", "BoltzTraP2, band interpolation and Boltzmann transport (24 atoms, 6 bands, 574 irreducible k-points): 5 s on 4 vCPUs (AMD EPYC).", "Together these used 61 vCPU-minutes."]}}